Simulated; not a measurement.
{"material": "NiSi₂ on BAs(001)", "family": "semiconductors under one contact", "design": {"semiconductor": "BAs", "face": "(001)", "contact": "NiSi2"}, "name": "NiSi₂ on BAs(001)", "semiconductor": "BAs", "semiconductor_face": "(001)", "contact": "NiSi2", "contact_structure": "fluorite type", "contact_space_group": "Fm-3m", "spin": "none, so any magnetic order is left out", "terminating_element": null, "segregated_element": null, "method": "Periodic cells of alternating semiconductor and contact, each with two interfaces and its own orientation of the contact, which takes the strain. The learned potential PET-MAD chose each cell's endings and arrangement. Our DFT code then relaxed all but the semiconductor's middle in r²SCAN (PAW, 480 eV). A barrier joins r²SCAN's Fermi level to the bulk's HSE06 band edges through the electrostatic potential in that middle, with spin–orbit coupling in the valence edge. It and the interface energy are means of the cell's two interfaces. The interface energy is against the bulk semiconductor and the strained contact, whose strain energy is the learned potential's, at the chemical potentials given, which are in the middle of any range that is left free, and against the pure element for any added atoms. That with no reservoir has each cell at the potentials that favour it least, of those that the two crystals allow. A relaxation has settled once its forces are under 0.12 eV/Å and the next step promises under 0.03 eV, or once they are under 0.35 eV/Å and two steps have gained under 0.03 eV.", "check_against_measurements": {"summary": "The calculated electron barriers were compared with 84 published values, for cleanly laid metals and a few silicides on 16 semiconductors, and their difference between two semiconductors under one contact was 0.42 eV off (root mean square), or 0.38 eV without two partly finished cases. Diamond, SiC, GaN and ZnO were then set aside, as their barriers had been 0.6 to 1.2 eV off in separate checks of changing the contact, and on the other eleven it was 0.30 eV off, against 0.58 eV for predicting none, with barriers that were 0.16 eV too low on average, and nearly 0.4 eV on ZnS, ZnTe and CdTe. The difference between two contacts on one III–V crystal was worse than predicting none, and so was that between two nitrides or other such compounds on Si or Ge. On Ge, counting a later comparison, six of the seven contacts that were calculated under 0.35 eV measure 0.49 to 0.60. The ordered alloys, InAs, GaSb, AlSb, AlP, BP, BAs, BeTe, CdSe, the polar faces of CdS, compound contacts on any of these but Si and Ge, hole barriers, interface energies and the effect of changing the face are unchecked.", "properties": {"electron barrier": {"bar": "missed, with an error in a change of 0.42 eV, against a bar of 0.40 and 1.50 for predicting no change, once two partly finished cases are counted", "least_change_taken_as_resolved": "0.45 eV"}}, "failed": {"a barrier's change between two contacts on one III–V crystal": "an error in a change of 0.22 eV, against a bar of 0.40 and 0.17 for predicting no change", "a barrier's change between two nitrides or other such compounds on Si or Ge": "an error in a change of 0.36 eV, against a bar of 0.40 and 0.26 for predicting no change"}}, "notes": ["arsenic's chemical potential is against its layers as r²SCAN relaxed them, which lie much further apart than in grey arsenic", "every interface is clean and at 0 K; the search lets the outer 3 to 4 Å of each crystal mix, which for a reactive metal can take up most or all of the contact, as that may be only 11 Å thick", "the search is short and can miss the lowest arrangement, and the barriers have no image lowering or band bending", "the k-mesh is shifted to leave out the zone's centre, so states at a band's very edge aren't sampled; a negative barrier means that the Fermi level lies in the band, and its size is rough", "VASP supplied the band edges' small steps from the k-mesh to the true extrema, and the spin–orbit shift"], "caution": "Some of these results are doubtful; see the notes after them.", "electron_barrier_eV": 1.4, "hole_barrier_eV": 0.36, "hse06_band_gap_eV": 1.76, "interface_energy_J_per_m2": 1.03, "interface_energy_with_no_reservoir_J_per_m2": 1.4, "values_are": "means over the cells", "cells_without_a_result": 0, "barrier_standard_error_eV": 0.27, "barrier_standard_error_is": "from these cells' scatter", "chemical_potentials_against_the_elements_eV": {"B": -0.1, "As": -0.1, "Ni": -0.53, "Si": -0.26}, "cells": [{"contact_face": "(100)", "contact_strains_percent": [-0.6, -0.6], "area_angstrom2": 57.3, "formula": "As45B40Ni24Si40", "electron_barrier_eV": 1.67, "hole_barrier_eV": 0.09, "interface_energy_J_per_m2": 1.11, "k_mesh": [4, 4, 1], "largest_force_eV_per_angstrom": 0.048, "relaxation_settled": true, "thickest_mixed_layer_angstrom": 0.0, "contact_atoms": 64, "contact_atoms_over_3.6_angstrom_from_the_semiconductors": 48, "structure_from_the_learned_potential": {"lattice_angstrom": [[3.384, 6.769, 0.0], [-6.769, 3.384, 0.0], [-0.008, -3.389, 36.251]], "species": ["Ni", "Ni", "Ni", "Ni", "Si", "Si", "Si", "Si", "Si", "Si", "Si", "Si", "Ni", "Ni", "Ni", "Ni", "As", "As", "As", "As", "As", "B", "B", "B", "B", "B", "As", "As", "As", "As", "As", "B", "B", "B", "B", "B", "As", "As", "As", "As", "As", "B", "B", "B", "B", "B", "As", "As", "As", "As", "As", "B", "B", "B", "B", "B", "As", "As", "As", "As", "As", "B", "B", "B", "B", "B", "As", "As", "As", "As", "As", "B", "B", "B", "B", "B", "As", "As", "As", "As", "As", "B", "B", "B", "B", "B", "As", "As", "As", "As", "As", "B", "B", "B", "B", "B", "As", "As", "As", "As", "As", "Ni", "Ni", "Ni", "Ni", "Si", "Si", "Si", "Si", "Si", "Si", "Si", "Si", "Ni", "Ni", "Ni", "Ni", "Si", "Si", "Si", "Si", "Si", "Si", "Si", "Si", "Ni", "Ni", "Ni", "Ni", "Si", "Si", "Si", "Si", "Si", "Si", "Si", "Si", "Ni", "Ni", "Ni", "Ni", "Si", "Si", "Si", "Si", "Si", "Si", "Si", "Si"], "cartesian_positions_angstrom": [[-5.097, 4.287, -13.54], [-1.653, 2.491, -13.544], [0.058, 5.939, -13.521], [-3.431, 7.609, -13.521], [-0.924, 4.274, -12.206], [-2.444, 9.269, -12.204], [-3.376, 3.381, -12.201], [-1.689, 6.769, -12.135], [1.0, 7.545, -12.044], [-4.366, 6.0, -12.041], [0.008, 1.691, -12.015], [1.695, 5.077, -11.98], [-2.636, 5.075, -11.021], [-0.734, 8.459, -11.024], [0.512, 3.53, -10.712], [2.884, 6.619, -10.714], [0.003, 1.694, -9.155], [-3.358, 5.608, -8.936], [-0.021, 7.937, -8.936], [-3.427, 8.245, -8.911], [0.049, 5.294, -8.915], [-5.09, 5.124, -7.873], [-1.674, 1.649, -7.871], [-1.698, 8.375, -7.747], [-1.682, 5.164, -7.748], [1.694, 5.078, -7.677], [-5.038, 3.391, -6.674], [-1.729, 3.382, -6.673], [1.746, 6.788, -6.557], [1.641, 3.369, -6.556], [-1.691, 6.769, -6.476], [0.032, 6.785, -5.351], [-3.384, 3.386, -5.423], [-3.416, 6.755, -5.351], [-6.723, 3.397, -5.4], [-0.044, 3.375, -5.399], [-3.379, 1.71, -4.186], [-3.389, 5.061, -4.186], [-3.382, 8.469, -4.191], [0.0, 1.694, -4.19], [-0.001, 5.072, -4.191], [1.692, 5.077, -2.992], [-1.692, 1.692, -2.992], [-1.692, 5.077, -2.992], [-1.692, 8.461, -2.992], [-5.077, 5.077, -2.992], [1.692, 6.769, -1.795], [-1.692, 3.384, -1.795], [-1.692, 6.769, -1.795], [-5.077, 3.384, -1.795], [1.692, 3.384, -1.795], [-3.384, 6.769, -0.598], [-6.769, 3.384, -0.598], [0.0, 3.384, -0.598], [0.0, 6.769, -0.598], [-3.384, 3.384, -0.598], [-3.384, 8.461, 0.598], [0.0, 1.692, 0.598], [0.0, 5.077, 0.598], [-3.384, 1.692, 0.598], [-3.384, 5.077, 0.598], [-1.692, 5.077, 1.795], [-1.692, 8.461, 1.795], [-5.077, 5.077, 1.795], [1.692, 5.077, 1.795], [-1.692, 1.692, 1.795], [-1.692, 6.769, 2.992], [-5.077, 3.384, 2.992], [-5.077, 6.769, 2.992], [1.692, 6.769, 2.992], [-1.692, 3.384, 2.992], [0.001, 3.38, 4.189], [-0.001, 6.768, 4.189], [-3.387, 3.386, 4.188], [-3.387, 6.772, 4.186], [-3.384, 10.149, 4.186], [0.006, 5.073, 5.387], [-3.392, 1.694, 5.387], [-3.402, 5.083, 5.382], [-3.385, 8.461, 5.388], [0.017, 1.683, 5.383], [-1.708, 5.106, 6.547], [-1.679, 1.656, 6.547], [1.701, 5.027, 6.595], [-1.704, 8.505, 6.595], [-5.077, 5.074, 6.62], [-1.695, 3.381, 7.67], [-1.71, 6.82, 7.753], [1.707, 6.713, 7.753], [-5.074, 6.731, 7.868], [-5.084, 3.419, 7.869], [-0.002, 6.764, 8.877], [-3.302, 3.375, 8.943], [-0.088, 3.387, 8.944], [-3.342, 6.783, 9.067], [3.336, 6.75, 9.07], [-3.172, 1.645, 10.108], [-0.222, 5.116, 10.11], [-2.864, 5.051, 10.127], [-0.527, 1.713, 10.131], [-3.389, 8.459, 10.35], [1.546, 5.588, 11.91], [-1.554, 7.954, 11.913], [-3.396, 4.343, 12.216], [-0.007, 2.44, 12.217], [-0.003, 6.772, 13.177], [-3.389, 8.466, 13.218], [-2.468, 6.07, 13.237], [-0.923, 0.705, 13.239], [-1.7, 3.394, 13.331], [-5.084, 5.084, 13.401], [-4.197, 2.63, 13.4], [0.8, 4.151, 13.403], [-2.532, 1.645, 14.715], [-0.86, 5.133, 14.72], [-4.183, 6.805, 14.74], [-5.978, 3.361, 14.741], [-1.695, 3.387, 15.987], [-5.08, 5.082, 16.012], [-0.002, 6.773, 16.04], [-3.386, 8.465, 16.067], [-4.238, 2.518, 16.014], [-0.862, 0.835, 16.038], [-2.528, 5.941, 16.039], [0.849, 4.257, 16.016], [1.678, 5.923, 17.41], [-1.683, 7.622, 17.41], [-0.002, 2.56, 17.358], [-3.388, 4.215, 17.357], [-0.847, 0.861, 18.71], [-4.219, 2.54, 18.736], [0.832, 4.233, 18.737], [-2.54, 5.912, 18.709], [-0.001, 6.771, 18.744], [-3.386, 8.463, 18.724], [-1.693, 3.387, 18.724], [-5.078, 5.078, 18.703], [-4.228, 6.758, 20.038], [-0.867, 5.08, 20.09], [-5.928, 3.397, 20.039], [-2.521, 1.693, 20.09], [-3.383, 8.46, 21.381], [-0.0, 6.769, 21.436], [-5.078, 5.077, 21.407], [-1.694, 3.385, 21.46], [0.86, 4.218, 21.409], [-2.562, 5.928, 21.433], [-0.824, 0.841, 21.432], [-4.246, 2.551, 21.409]]}, "structure_relaxed_in_r2scan": {"lattice_angstrom": [[3.384, 6.769, 0.0], [-6.769, 3.384, 0.0], [-0.007, -3.383, 36.282]], "species": ["Ni", "Ni", "Ni", "Ni", "Si", "Si", "Si", "Si", "Si", "Si", "Si", "Si", "Ni", "Ni", "Ni", "Ni", "As", "As", "As", "As", "As", "B", "B", "B", "B", "B", "As", "As", "As", "As", "As", "B", "B", "B", "B", "B", "As", "As", "As", "As", "As", "B", "B", "B", "B", "B", "As", "As", "As", "As", "As", "B", "B", "B", "B", "B", "As", "As", "As", "As", "As", "B", "B", "B", "B", "B", "As", "As", "As", "As", "As", "B", "B", "B", "B", "B", "As", "As", "As", "As", "As", "B", "B", "B", "B", "B", "As", "As", "As", "As", "As", "B", "B", "B", "B", "B", "As", "As", "As", "As", "As", "Ni", "Ni", "Ni", "Ni", "Si", "Si", "Si", "Si", "Si", "Si", "Si", "Si", "Ni", "Ni", "Ni", "Ni", "Si", "Si", "Si", "Si", "Si", "Si", "Si", "Si", "Ni", "Ni", "Ni", "Ni", "Si", "Si", "Si", "Si", "Si", "Si", "Si", "Si", "Ni", "Ni", "Ni", "Ni", "Si", "Si", "Si", "Si", "Si", "Si", "Si", "Si"], "cartesian_positions_angstrom": [[-5.116, 4.317, -13.555], [-1.642, 2.452, -13.555], [0.073, 5.923, -13.533], [-3.448, 7.617, -13.532], [-0.932, 4.263, -12.205], [-2.442, 9.277, -12.203], [-3.379, 3.386, -12.25], [-1.687, 6.771, -12.184], [1.032, 7.506, -12.026], [-4.407, 6.034, -12.024], [0.006, 1.693, -11.981], [1.696, 5.078, -11.974], [-2.664, 5.089, -11.054], [-0.71, 8.452, -11.054], [0.512, 3.551, -10.688], [2.88, 6.605, -10.689], [0.001, 1.693, -9.131], [-3.346, 5.57, -8.93], [-0.037, 7.969, -8.929], [-3.431, 8.229, -8.893], [0.049, 5.31, -8.892], [-5.079, 5.113, -7.869], [-1.689, 1.656, -7.869], [-1.701, 8.378, -7.744], [-1.682, 5.162, -7.744], [1.694, 5.077, -7.685], [-5.039, 3.385, -6.657], [-1.728, 3.385, -6.658], [1.749, 6.784, -6.555], [1.636, 3.37, -6.555], [-1.692, 6.77, -6.468], [0.034, 6.785, -5.35], [-3.384, 3.385, -5.414], [-3.418, 6.754, -5.35], [-6.722, 3.394, -5.396], [-0.047, 3.376, -5.396], [-3.378, 1.706, -4.184], [-3.391, 5.063, -4.184], [-3.383, 8.466, -4.188], [0.0, 1.692, -4.19], [-0.001, 5.073, -4.188], [1.692, 5.077, -2.992], [-1.692, 1.692, -2.992], [-1.692, 5.077, -2.992], [-1.692, 8.461, -2.992], [-5.077, 5.077, -2.992], [1.692, 6.769, -1.795], [-1.692, 3.384, -1.795], [-1.692, 6.769, -1.795], [-5.077, 3.384, -1.795], [1.692, 3.384, -1.795], [-3.384, 6.769, -0.598], [-6.769, 3.384, -0.598], [0.0, 3.384, -0.598], [0.0, 6.769, -0.598], [-3.384, 3.384, -0.598], [-3.384, 8.461, 0.598], [0.0, 1.692, 0.598], [0.0, 5.077, 0.598], [-3.384, 1.692, 0.598], [-3.384, 5.077, 0.598], [-1.692, 5.077, 1.795], [-1.692, 8.461, 1.795], [-5.077, 5.077, 1.795], [1.692, 5.077, 1.795], [-1.692, 1.692, 1.795], [-1.692, 6.769, 2.992], [-5.077, 3.384, 2.992], [-5.077, 6.769, 2.992], [1.692, 6.769, 2.992], [-1.692, 3.384, 2.992], [0.0, 3.381, 4.187], [-0.0, 6.769, 4.188], [-3.385, 3.388, 4.186], [-3.385, 6.772, 4.184], [-3.384, 10.151, 4.184], [0.004, 5.073, 5.383], [-3.389, 1.695, 5.382], [-3.399, 5.085, 5.378], [-3.385, 8.461, 5.384], [0.014, 1.683, 5.379], [-1.709, 5.11, 6.544], [-1.678, 1.658, 6.544], [1.701, 5.029, 6.59], [-1.701, 8.508, 6.59], [-5.077, 5.077, 6.608], [-1.694, 3.384, 7.661], [-1.708, 6.825, 7.749], [1.706, 6.712, 7.749], [-5.078, 6.732, 7.851], [-5.079, 3.421, 7.85], [-0.001, 6.769, 8.878], [-3.302, 3.375, 8.936], [-0.086, 3.392, 8.936], [-3.35, 6.771, 9.061], [3.347, 6.765, 9.062], [-3.154, 1.645, 10.085], [-0.234, 5.124, 10.084], [-2.893, 5.039, 10.121], [-0.494, 1.728, 10.122], [-3.387, 8.461, 10.323], [1.525, 5.588, 11.878], [-1.53, 7.953, 11.878], [-3.376, 4.364, 12.243], [-0.012, 2.41, 12.243], [-0.003, 6.771, 13.162], [-3.387, 8.464, 13.169], [-2.432, 6.107, 13.214], [-0.96, 0.668, 13.212], [-1.694, 3.386, 13.371], [-5.078, 5.081, 13.438], [-4.202, 2.632, 13.39], [0.813, 4.142, 13.392], [-2.543, 1.627, 14.718], [-0.848, 5.147, 14.718], [-4.147, 6.818, 14.742], [-6.013, 3.343, 14.74], [-1.695, 3.387, 15.966], [-5.08, 5.08, 15.996], [-0.003, 6.772, 16.057], [-3.387, 8.465, 16.097], [-4.25, 2.506, 16.003], [-0.876, 0.835, 16.049], [-2.514, 5.94, 16.049], [0.859, 4.268, 16.004], [1.666, 5.92, 17.438], [-1.671, 7.623, 17.438], [0.001, 2.577, 17.354], [-3.391, 4.197, 17.354], [-0.847, 0.871, 18.712], [-4.21, 2.539, 18.754], [0.821, 4.235, 18.754], [-2.543, 5.903, 18.711], [-0.003, 6.772, 18.773], [-3.387, 8.464, 18.733], [-1.695, 3.387, 18.733], [-5.079, 5.079, 18.692], [-4.228, 6.748, 20.028], [-0.885, 5.083, 20.112], [-5.93, 3.41, 20.028], [-2.504, 1.691, 20.112], [-3.386, 8.463, 21.371], [-0.002, 6.771, 21.472], [-5.079, 5.079, 21.409], [-1.695, 3.388, 21.502], [0.857, 4.206, 21.417], [-2.576, 5.942, 21.464], [-0.814, 0.832, 21.464], [-4.247, 2.568, 21.418]]}}, {"contact_face": "(111)", "contact_strains_percent": [6.7, 2.6], "area_angstrom2": 68.7, "formula": "As60B54Ni28Si46", "electron_barrier_eV": 1.13, "hole_barrier_eV": 0.63, "interface_energy_J_per_m2": 0.95, "rough_electron_barriers_at_the_semiconductors_upper_and_lower_faces_from_the_field_in_its_middle_eV": [1.0, 1.26], "k_mesh": [4, 4, 1], "largest_force_eV_per_angstrom": 0.092, "relaxation_settled": true, "thickest_mixed_layer_angstrom": 0.0, "contact_atoms": 74, "contact_atoms_over_3.6_angstrom_from_the_semiconductors": 50, "structure_from_the_learned_potential": {"lattice_angstrom": [[-6.769, 0.0, 0.0], [-3.384, -10.154, 0.0], [0.441, 1.287, 38.422]], "species": ["Si", "Si", "Si", "Si", "Si", "Si", "Si", "Si", "Si", "Si", "Ni", "Ni", "Ni", "Ni", "Ni", "Ni", "Si", "Si", "Si", "As", "As", "As", "As", "As", "As", "B", "B", "B", "B", "B", "B", "As", "As", "As", "As", "As", "As", "B", "B", "B", "B", "B", "B", "As", "As", "As", "As", "As", "As", "B", "B", "B", "B", "B", "B", "As", "As", "As", "As", "As", "As", "B", "B", "B", "B", "B", "B", "As", "As", "As", "As", "As", "As", "B", "B", "B", "B", "B", "B", "As", "As", "As", "As", "As", "As", "B", "B", "B", "B", "B", "B", "As", "As", "As", "As", "As", "As", "B", "B", "B", "B", "B", "B", "As", "As", "As", "As", "As", "As", "B", "B", "B", "B", "B", "B", "As", "As", "As", "As", "As", "As", "B", "B", "B", "B", "B", "B", "As", "As", "As", "As", "As", "As", "Si", "Si", "Si", "Ni", "Ni", "Ni", "Ni", "Ni", "Ni", "Si", "Si", "Si", "Si", "Si", "Ni", "Si", "Si", "Si", "Si", "Si", "Ni", "Ni", "Ni", "Ni", "Ni", "Si", "Si", "Si", "Si", "Si", "Si", "Si", "Si", "Si", "Si", "Ni", "Ni", "Ni", "Ni", "Ni", "Si", "Si", "Si", "Si", "Si", "Si", "Si", "Si", "Si", "Si", "Ni", "Ni", "Ni", "Ni", "Ni"], "cartesian_positions_angstrom": [[-5.579, -5.014, -16.059], [-5.621, -9.091, -15.979], [-5.58, -0.994, -15.977], [-8.986, -6.993, -15.956], [-2.145, -3.04, -15.952], [-3.303, -9.101, -14.405], [-6.735, -6.989, -14.418], [-3.32, -1.185, -14.346], [-6.484, -3.052, -14.342], [-3.238, -4.92, -14.322], [-5.52, -5.138, -13.864], [-5.59, -0.853, -13.697], [-1.932, -3.091, -13.699], [-5.589, -9.133, -13.682], [-8.984, -7.035, -13.652], [-4.408, -3.028, -13.398], [-4.498, -7.103, -13.301], [-1.079, -1.076, -13.234], [-7.865, -8.983, -13.206], [-1.728, -3.786, -11.418], [-5.09, -0.127, -11.389], [-8.52, -6.337, -11.388], [-5.09, -10.009, -11.38], [-5.076, -3.804, -11.329], [-5.053, -6.321, -11.157], [-3.391, -0.091, -10.232], [-3.381, -10.05, -10.227], [-6.804, -3.469, -10.212], [-6.827, -6.708, -10.183], [-3.367, -3.494, -10.146], [-3.338, -6.654, -10.072], [-6.78, -1.691, -9.075], [-6.788, -8.474, -9.054], [-3.371, -1.749, -9.022], [-3.361, -8.413, -8.989], [-6.794, -5.07, -8.888], [-3.362, -5.056, -8.82], [-5.085, -1.706, -7.835], [-5.086, -8.448, -7.824], [-1.683, -1.708, -7.819], [-8.449, -8.451, -7.796], [-5.091, -5.072, -7.708], [-8.449, -5.066, -7.673], [-5.077, -10.153, -6.625], [-5.076, -0.007, -6.62], [-5.087, -6.786, -6.568], [-5.089, -3.36, -6.568], [-8.45, -6.786, -6.55], [-1.679, -3.356, -6.55], [-6.766, -6.782, -5.362], [-6.766, -3.366, -5.361], [-3.387, -6.782, -5.377], [-3.387, -3.366, -5.378], [-3.384, -0.004, -5.41], [-6.77, -0.0, -5.41], [-6.766, -5.074, -4.184], [-6.768, -1.678, -4.184], [-3.386, -5.074, -4.194], [-3.384, -1.682, -4.188], [-6.767, -8.473, -4.187], [-3.385, -8.469, -4.191], [-5.077, -8.461, -2.992], [-5.077, -5.077, -2.992], [-8.461, -8.461, -2.992], [-8.461, -5.077, -2.992], [-1.692, -1.692, -2.992], [-5.077, -1.692, -2.992], [-5.077, -6.769, -1.795], [-5.077, -3.384, -1.795], [-8.461, -6.769, -1.795], [-1.692, -3.384, -1.795], [-5.077, -10.154, -1.795], [-8.461, -10.154, -1.795], [-6.769, 0.0, -0.598], [-3.384, -6.769, -0.598], [-3.384, 0.0, -0.598], [-6.769, -6.769, -0.598], [-6.769, -3.384, -0.598], [-3.384, -3.384, -0.598], [-3.384, -8.461, 0.598], [-3.384, -5.077, 0.598], [-6.769, -8.461, 0.598], [-6.769, -5.077, 0.598], [-6.769, -1.692, 0.598], [-3.384, -1.692, 0.598], [-5.077, -1.692, 1.795], [-8.461, -8.461, 1.795], [-1.692, -1.692, 1.795], [-5.077, -8.461, 1.795], [-5.077, -5.077, 1.795], [-8.461, -5.077, 1.795], [-5.077, 0.0, 2.992], [-8.461, -6.769, 2.992], [-1.692, 0.0, 2.992], [-5.077, -6.769, 2.992], [-5.077, -3.384, 2.992], [-1.692, -3.384, 2.992], [-3.388, -3.378, 4.19], [-3.388, -0.011, 4.188], [-6.766, -3.383, 4.184], [-6.767, -0.002, 4.186], [-3.385, -6.765, 4.187], [-6.769, -6.776, 4.186], [-3.404, -1.693, 5.406], [-6.774, -8.478, 5.376], [-6.75, -1.694, 5.387], [-3.38, -8.461, 5.376], [-3.39, -5.066, 5.38], [-6.765, -5.075, 5.371], [-1.68, -1.696, 6.543], [-5.079, -8.433, 6.557], [-8.457, -5.111, 6.556], [-5.083, -5.028, 6.578], [-8.461, -8.514, 6.578], [-5.092, -1.693, 6.658], [-5.05, -10.14, 7.711], [-1.676, -3.404, 7.711], [-8.466, -6.844, 7.738], [-5.091, -6.696, 7.738], [-5.106, -3.384, 7.884], [-5.1, -0.0, 7.891], [-3.399, -6.81, 8.905], [-6.692, -10.151, 8.951], [-6.78, -6.75, 8.946], [-3.321, -3.396, 8.957], [-6.858, -3.39, 9.053], [-3.468, -10.14, 9.07], [-3.019, -5.141, 10.033], [-2.959, -1.69, 10.067], [-6.35, -8.44, 10.054], [-3.744, -8.392, 10.234], [-7.196, -5.116, 10.251], [-7.145, -1.699, 10.291], [-4.007, -5.719, 12.137], [-7.361, -8.007, 12.153], [-3.976, -1.739, 12.201], [-7.501, -3.836, 12.335], [-2.94, -7.818, 12.524], [-6.268, -1.691, 12.55], [-6.303, -5.958, 12.584], [-3.153, -3.769, 12.987], [-6.322, -9.942, 13.022], [-8.615, -9.887, 13.186], [-5.409, -3.786, 13.234], [-1.757, -1.939, 13.322], [-8.56, -5.65, 13.342], [-5.173, -7.9, 13.363], [-4.02, -10.084, 14.123], [-2.814, -7.733, 14.865], [-6.176, -1.822, 14.895], [-6.196, -5.801, 14.909], [-2.78, -3.715, 15.148], [-6.241, -9.812, 15.214], [-8.554, -9.81, 15.611], [-5.075, -7.756, 15.708], [-8.439, -5.778, 15.686], [-5.086, -3.787, 15.639], [-1.685, -1.703, 15.746], [-3.962, -5.771, 16.387], [-7.344, -3.741, 16.394], [-4.016, -1.7, 16.361], [-4.011, -9.786, 16.487], [-7.386, -7.802, 16.377], [-8.49, -9.833, 17.965], [-5.084, -7.79, 18.021], [-8.468, -5.781, 18.005], [-5.083, -3.744, 17.978], [-1.68, -1.693, 18.035], [-3.982, -1.697, 18.663], [-3.973, -9.808, 18.759], [-7.368, -7.834, 18.69], [-3.976, -5.761, 18.703], [-7.352, -3.741, 18.698], [-2.867, -7.785, 19.428], [-6.26, -5.779, 19.395], [-2.866, -3.731, 19.386], [-6.246, -1.703, 19.394], [-6.252, -9.841, 19.424], [-3.952, -1.712, 20.998], [-3.974, -9.832, 21.061], [-7.38, -7.824, 21.02], [-3.99, -5.763, 21.018], [-7.351, -3.732, 21.009], [-2.874, -3.728, 21.694], [-6.223, -1.695, 21.686], [-6.251, -9.86, 21.744], [-2.882, -7.768, 21.736], [-6.28, -5.796, 21.696]]}, "structure_relaxed_in_r2scan": {"lattice_angstrom": [[-6.769, 0.0, 0.0], [-3.384, -10.154, 0.0], [0.334, 1.27, 38.465]], "species": ["Si", "Si", "Si", "Si", "Si", "Si", "Si", "Si", "Si", "Si", "Ni", "Ni", "Ni", "Ni", "Ni", "Ni", "Si", "Si", "Si", "As", "As", "As", "As", "As", "As", "B", "B", "B", "B", "B", "B", "As", "As", "As", "As", "As", "As", "B", "B", "B", "B", "B", "B", "As", "As", "As", "As", "As", "As", "B", "B", "B", "B", "B", "B", "As", "As", "As", "As", "As", "As", "B", "B", "B", "B", "B", "B", "As", "As", "As", "As", "As", "As", "B", "B", "B", "B", "B", "B", "As", "As", "As", "As", "As", "As", "B", "B", "B", "B", "B", "B", "As", "As", "As", "As", "As", "As", "B", "B", "B", "B", "B", "B", "As", "As", "As", "As", "As", "As", "B", "B", "B", "B", "B", "B", "As", "As", "As", "As", "As", "As", "B", "B", "B", "B", "B", "B", "As", "As", "As", "As", "As", "As", "Si", "Si", "Si", "Ni", "Ni", "Ni", "Ni", "Ni", "Ni", "Si", "Si", "Si", "Si", "Si", "Ni", "Si", "Si", "Si", "Si", "Si", "Ni", "Ni", "Ni", "Ni", "Ni", "Si", "Si", "Si", "Si", "Si", "Si", "Si", "Si", "Si", "Si", "Ni", "Ni", "Ni", "Ni", "Ni", "Si", "Si", "Si", "Si", "Si", "Si", "Si", "Si", "Si", "Si", "Ni", "Ni", "Ni", "Ni", "Ni"], "cartesian_positions_angstrom": [[-5.52, -4.976, -16.086], [-5.565, -9.07, -16.0], [-5.537, -0.953, -15.992], [-8.944, -6.973, -15.973], [-2.101, -3.016, -15.97], [-3.319, -9.078, -14.412], [-6.747, -7.033, -14.417], [-3.338, -1.17, -14.359], [-6.532, -3.028, -14.394], [-3.27, -4.939, -14.384], [-5.57, -5.131, -13.899], [-5.625, -0.848, -13.707], [-1.974, -3.089, -13.706], [-5.613, -9.114, -13.705], [-9.012, -7.037, -13.676], [-4.442, -3.031, -13.455], [-4.518, -7.081, -13.313], [-1.098, -1.068, -13.244], [-7.87, -8.986, -13.227], [-1.726, -3.79, -11.421], [-5.093, -0.132, -11.391], [-8.519, -6.358, -11.397], [-5.09, -9.984, -11.381], [-5.058, -3.806, -11.356], [-5.035, -6.37, -11.146], [-3.394, -0.082, -10.221], [-3.387, -10.061, -10.21], [-6.796, -3.471, -10.23], [-6.832, -6.718, -10.186], [-3.366, -3.497, -10.163], [-3.33, -6.674, -10.066], [-6.782, -1.705, -9.074], [-6.794, -8.471, -9.043], [-3.374, -1.756, -9.028], [-3.361, -8.419, -8.978], [-6.792, -5.072, -8.902], [-3.361, -5.059, -8.833], [-5.086, -1.71, -7.835], [-5.088, -8.449, -7.817], [-1.684, -1.716, -7.821], [-8.449, -8.454, -7.785], [-5.09, -5.075, -7.717], [-8.446, -5.07, -7.683], [-5.078, -10.159, -6.627], [-5.076, -0.012, -6.619], [-5.089, -6.785, -6.569], [-5.09, -3.366, -6.573], [-8.449, -6.786, -6.552], [-1.68, -3.363, -6.555], [-6.766, -6.78, -5.362], [-6.766, -3.368, -5.363], [-3.387, -6.782, -5.378], [-3.388, -3.371, -5.38], [-3.383, -0.008, -5.409], [-6.77, -0.003, -5.41], [-6.767, -5.076, -4.183], [-6.769, -1.682, -4.186], [-3.386, -5.076, -4.192], [-3.385, -1.687, -4.189], [-6.768, -8.474, -4.189], [-3.386, -8.471, -4.192], [-5.077, -8.461, -2.992], [-5.077, -5.077, -2.992], [-8.461, -8.461, -2.992], [-8.461, -5.077, -2.992], [-1.692, -1.692, -2.992], [-5.077, -1.692, -2.992], [-5.077, -6.769, -1.795], [-5.077, -3.384, -1.795], [-8.461, -6.769, -1.795], [-1.692, -3.384, -1.795], [-5.077, -10.154, -1.795], [-8.461, -10.154, -1.795], [-6.769, 0.0, -0.598], [-3.384, -6.769, -0.598], [-3.384, 0.0, -0.598], [-6.769, -6.769, -0.598], [-6.769, -3.384, -0.598], [-3.384, -3.384, -0.598], [-3.384, -8.461, 0.598], [-3.384, -5.077, 0.598], [-6.769, -8.461, 0.598], [-6.769, -5.077, 0.598], [-6.769, -1.692, 0.598], [-3.384, -1.692, 0.598], [-5.077, -1.692, 1.795], [-8.461, -8.461, 1.795], [-1.692, -1.692, 1.795], [-5.077, -8.461, 1.795], [-5.077, -5.077, 1.795], [-8.461, -5.077, 1.795], [-5.077, 0.0, 2.992], [-8.461, -6.769, 2.992], [-1.692, 0.0, 2.992], [-5.077, -6.769, 2.992], [-5.077, -3.384, 2.992], [-1.692, -3.384, 2.992], [-3.387, -3.38, 4.191], [-3.387, -0.008, 4.187], [-6.766, -3.384, 4.186], [-6.766, -0.002, 4.188], [-3.384, -6.766, 4.188], [-6.768, -6.773, 4.188], [-3.399, -1.692, 5.401], [-6.771, -8.476, 5.377], [-6.75, -1.695, 5.386], [-3.38, -8.462, 5.379], [-3.386, -5.069, 5.382], [-6.766, -5.076, 5.376], [-1.68, -1.694, 6.544], [-5.078, -8.434, 6.559], [-8.456, -5.111, 6.564], [-5.079, -5.034, 6.579], [-8.457, -8.509, 6.579], [-5.086, -1.695, 6.65], [-5.046, -10.142, 7.712], [-1.675, -3.403, 7.712], [-8.457, -6.84, 7.748], [-5.084, -6.705, 7.742], [-5.094, -3.387, 7.87], [-5.091, -0.002, 7.87], [-3.394, -6.813, 8.916], [-6.689, -10.153, 8.95], [-6.77, -6.747, 8.958], [-3.314, -3.397, 8.964], [-6.853, -3.395, 9.043], [-3.46, -10.141, 9.055], [-3.024, -5.144, 10.062], [-2.959, -1.69, 10.081], [-6.361, -8.439, 10.066], [-3.728, -8.404, 10.233], [-7.172, -5.102, 10.263], [-7.11, -1.703, 10.262], [-3.988, -5.774, 12.184], [-7.34, -8.017, 12.197], [-3.946, -1.755, 12.237], [-7.48, -3.894, 12.38], [-2.913, -7.864, 12.561], [-6.232, -1.745, 12.499], [-6.254, -6.014, 12.642], [-3.118, -3.794, 12.959], [-6.274, -9.976, 13.018], [-8.572, -9.921, 13.15], [-5.369, -3.828, 13.23], [-1.707, -1.966, 13.325], [-8.536, -5.734, 13.348], [-5.137, -7.931, 13.439], [-3.942, -10.137, 14.042], [-2.863, -7.741, 14.903], [-6.148, -1.816, 14.87], [-6.23, -5.75, 14.926], [-2.763, -3.695, 15.128], [-6.169, -9.755, 15.198], [-8.49, -9.775, 15.602], [-5.12, -7.66, 15.762], [-8.479, -5.748, 15.693], [-5.071, -3.755, 15.629], [-1.655, -1.71, 15.734], [-3.975, -5.727, 16.42], [-7.331, -3.738, 16.404], [-3.978, -1.658, 16.36], [-3.984, -9.728, 16.427], [-7.393, -7.757, 16.395], [-8.506, -9.82, 17.961], [-5.122, -7.746, 18.046], [-8.49, -5.762, 18.011], [-5.091, -3.742, 17.977], [-1.692, -1.689, 18.031], [-4.003, -1.683, 18.667], [-3.996, -9.776, 18.73], [-7.41, -7.818, 18.709], [-3.988, -5.738, 18.736], [-7.35, -3.742, 18.715], [-2.898, -7.774, 19.449], [-6.269, -5.777, 19.422], [-2.869, -3.705, 19.393], [-6.264, -1.672, 19.402], [-6.281, -9.824, 19.433], [-4.018, -1.708, 20.996], [-4.026, -9.821, 21.046], [-7.433, -7.827, 21.034], [-4.052, -5.773, 21.043], [-7.41, -3.736, 21.029], [-2.925, -3.722, 21.697], [-6.284, -1.679, 21.695], [-6.296, -9.861, 21.765], [-2.934, -7.771, 21.764], [-6.333, -5.797, 21.73]]}}], "notes_on_the_results": {"notes": ["in cells 1 and 2 the two interfaces together are rich in the semiconductor's anions, as the search could choose among a face's endings and add atoms; a real contact with fewer to draw on could have another barrier", "at hole barriers under 0.23 eV the Fermi level is inside r²SCAN's own valence band, whose holes may hold the barrier up", "the search could add or remove atoms at the chemical potentials given, as if from a reservoir, and the interface energy includes what that gained; had the two crystals been their only source, with pure elements left over, the same cells would give 1.40 J/m², or less if those elements reacted in turn"]}, "run_times": ["structure search with the learned potential PET-MAD, 2 runs (149 to 188 atoms): 654 to 661 s each on 16 vCPUs (Intel Xeon).", "r²SCAN relaxation in our DFT code, 2 runs (149 to 188 atoms): 112 to 196 s each on 16 vCPUs (AMD EPYC, Intel Xeon).", "r²SCAN single point in our DFT code (149 atoms): 675 s on 16 vCPUs (AMD EPYC).", "r²SCAN single point in our DFT code (188 atoms): 855 s on 16 vCPUs (Intel Xeon)."]}